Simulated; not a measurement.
{"formula": "Ca(N3)2", "space_group": "Fddd", "property": "surface energy and band edges", "of": {"face": "(0 0 1)", "termination": "half a plane of N, with Ca at 1.40 Å beneath it as cut"}, "method": {"name": "r²SCAN on a slab, with HSE06 for the band edges that are marked so", "program": "dft", "known_error": "In our tests on ten faces, ionisation energies were on average 0.4 eV off in HSE06 and 0.8 in r²SCAN, and up to 1.1 and 1.7 too low (MgO), and seven faces' affinities 0.3 and 0.4 eV off on average, and up to 0.9 and 1.2; the surface energy is untested."}, "notes": ["The band edges are the crystal's own, and leave out the face's states in the gap.", "The cut leaves half of one plane on each side, and a face that ends in a whole plane can have very different values.", "The cut breaks 12.3 Ca–N (2.53 Å) bonds per nm², for the two new faces together.", "The slab is bare and stoichiometric. A learned potential (PET-OMat) chose its cut and starting positions, from which r²SCAN relaxed it, with its middle held. A reconstruction may have been missed.", "The remaining notes are on the crystal's structure and ground state.", "r²SCAN makes azides too stable beside N₂. So an azide can seem stable though the real one would release energy by giving off N₂.", "The gap in r²SCAN is typically 20 to 30% too narrow, by our tests."], "caution": "The crystal's structure or ground state is in some doubt; see the notes after the results.", "values": {"surface_energy_J_per_m2": 0.34, "ionisation_energy_eV": 7.64, "electron_affinity_eV": 3.73, "ionisation_energy_hse06_eV": 8.18, "electron_affinity_hse06_eV": 3.41, "gap_at_face_eV": 3.2, "filled_surface_states_above_valence_top_eV": 0.71, "tensile_surface_stress_averaged_over_directions_N_per_m": -0.3, "outer_atoms_move_out_from_slab_middle_A": {"N": 0.01}}, "structure": {"origin_choice": 2, "cell": {"a": 5.909, "b": 11.049, "c": 11.28}, "sites": [["Ca", "8a", 0.125, 0.125, 0.125], ["N", "16g", 0.125, 0.125, 0.4994], ["N", "32h", 0.0261, 0.3065, 0.9986]], "relaxed_in": "r²SCAN", "starting_structure": "a calculated one from the Materials Project", "slab": {"atoms": 42, "thickness_A": 16.9, "surface_cell": {"a": 5.91, "b": 6.26, "gamma": 61.9}}}, "ground_state": {"method": "r²SCAN", "program": "dft", "energy_above_hull_meV_per_atom": 86, "magnetic_order": "none"}, "notes_on_the_results": {"notes": ["The remaining notes are on the crystal's structure and ground state.", "Learned potentials relaxed some other structures of this formula and put them higher, and DFT didn't calculate them, so one may still be lower."]}, "run_times": {"this_property": ["The learned potential PET-OMat, first guess at the structure, which DFT may not use (14 atoms): 9 s on 4 vCPUs (AMD EPYC).", "The learned potential PET-OMat, screening and relaxations of candidate slabs, 3 runs (at most 128 atoms): from 2.0 min (1 face) to 6.8 min (13 faces) on 16 vCPUs, summing to 11 min.", "r²SCAN relaxation in a fixed cell (42 atoms, 9 k-points, cell with vacuum, 6 steps): 57 s on 4 vCPUs (Intel Xeon Platinum 8488C).", "r²SCAN relaxation in a fixed cell, 5 runs (9 k-points, cell with vacuum): from 11 s (28 atoms, 6 steps) to 18 s (42 atoms, 6 steps) on 16 vCPUs (AMD EPYC), summing to 71 s.", "r²SCAN single point, 9 runs: from 6 s (14 atoms, 80 k-points) to 20 s (42 atoms, 12 k-points, cell with vacuum) on 4 vCPUs, summing to 2.0 min.", "r²SCAN single point, 3 runs (cell with vacuum): from 18 s to 24 s (both of those: 42 atoms, 16 k-points) on 16 vCPUs (AMD EPYC), summing to 64 s.", "r²SCAN single point with band energies, 3 runs (cell with vacuum): from 24 s (42 atoms, 16 k-points, bands at 29 k-points) to 64 s (70 atoms, 12 k-points, bands at 22 k-points) on 16 vCPUs (AMD EPYC), summing to 1.9 min.", "r²SCAN single point with band energies (14 atoms, 45 k-points, bands at 1 k-point): 5 s on 4 vCPUs (AMD EPYC).", "HSE06 single point with band energies (14 atoms, 45 k-points, bands at 4 k-points): 18 s on 16 vCPUs (AMD EPYC).", "HSE06 single point, 3 runs (6 k-points, cell with vacuum): from 97 s (28 atoms) to 6.7 min (42 atoms) on 16 vCPUs (AMD EPYC), summing to 10 min.", "Together these used 7.1 vCPU-hours.", "These runs were for 3 cuts of its faces together."]}}